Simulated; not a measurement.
{"formula": "TiCrAg", "space_group": "P4/nmm", "property": "orbital make-up of the electronic states", "method": {"name": "r²SCAN, with Löwdin's projections of the states", "program": "our DFT code", "known_error": "In our tests on 61 crystals, our DFT code and VASP agreed within 0.05 eV on a centre and 1 point on a share nine times in ten, but another choice of orbitals often changes a share by 10 to 60% of itself, and typically moves a centre by 0.1 eV, or by 0.3 for an early metal's d and 0.7 for a metal's p."}, "notes": ["Our DFT code projects the states on free atoms' orbitals, made orthogonal by Löwdin's method, and our own script averages over energy, so counts and shares are approximate.", "A shell's centre is the mean energy of the middle 80% of its filled states, over all its element's atoms, and its marks are the means around their 10% and 90% points. Its count includes its share of the bonds, so a formally empty shell has one too.", "Energies are from the Fermi level, and states are counted down to −12 eV, or −17 for Ti 3d and Cr 3d. A shell may have gaps between its marks, so its centre is a mean and needn't be a level. Weight in a distant band can pull a mark far out, and the centre too.", "Densities of states are of both spins, and are converged to about 5%, except beside narrow peaks and in dips. Those at the Fermi level are averaged over about 0.1 eV, so beside a steep edge they take in its tail.", "The rest of the states lies in shells that aren't named, such as most elements' outer s, or in no orbital, as between the atoms. Most metals' empty p shells aren't projected on, so their neighbours' counts and shares take in part of that weight.", "The remaining notes are on the crystal's structure and ground state.", "r²SCAN puts the magnetic metals Cr, Fe and Co too low in energy beside many of their compounds, so one that has been made can seem unstable, most of all where that element is among its competing phases.", "r²SCAN can give a metal moments that are too large, or that the real one lacks, and can choose the wrong order."], "values": {"filled_shells": {"Ti 3d": {"electrons_per_atom": 2.9, "centre_eV": -1.59, "lower_mark_eV": -3.9, "upper_mark_eV": -0.5}, "Cr 3d": {"electrons_per_atom": 5.1, "centre_eV": -2.16, "lower_mark_eV": -3.4, "upper_mark_eV": -1.0}, "Ag 4d": {"electrons_per_atom": 9.8, "centre_eV": -5.18, "lower_mark_eV": -6.3, "upper_mark_eV": -4.0}}, "states_at_the_fermi_level_per_eV_per_atom": 0.29, "mean_states_per_eV_per_atom_in_ranges_from_the_fermi_level": {"−1.5 to 0 eV": 0.81, "−0.3 to 0 eV": 0.14, "0 to 0.3 eV": 0.53, "0 to 1.5 eV": 1.0}, "shares_at_the_fermi_level_percent": {"Ti 3d": 46, "Cr 3d": 14, "Ag 4d": 3, "the rest": 37}, "states_at_the_fermi_level_per_eV_per_atom_of_its_element": {"Ti 3d": 0.4, "Cr 3d": 0.12, "Ag 4d": 0.024}}, "structure": {"origin_choice": 2, "cell": {"a": 2.924, "c": 11.03}, "sites": [["Ti", "2c", 0.25, 0.25, 0.2195], ["Cr", "2c", 0.25, 0.25, 0.9361], ["Ag", "2c", 0.25, 0.25, 0.5929]], "relaxed_in": "r²SCAN", "starting_structure": "a calculated one from the Alexandria database"}, "ground_state": {"method": "r²SCAN", "program": "our DFT code", "energy_above_hull_meV_per_atom": 46, "magnetic_order": "antiferromagnetic"}, "notes_on_the_results": {"notes": ["Within 1.5 eV of the Fermi level the density of states, per eV and atom and averaged over about 0.1 eV, is highest (1.62) at +1.10 eV. Within 1.5 eV of the Fermi level it is lowest (0.12) at −0.20 eV."]}, "run_times": {"this_property": ["Our DFT code, r²SCAN single point with density of states (6 atoms, 576 k-points, 2,904-point k-mesh for the density of states, spin-polarised): 55 s on 16 vCPUs (AMD EPYC)."]}}